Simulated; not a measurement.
{"material": "amorphous Ge₃₇As₂₃Se₄₀", "nominal_atomic_percent": {"As": 23.0, "Ge": 37.0, "Se": 40.0}, "how_its_cells_were_made": "A learned potential (a NEP) cooled 6 melts of about 100 atoms (starting temperature 1200 K) at 0.7 K/ps, under 0.3 GPa, and another, PET-MAD, annealed them. VASP, in r²SCAN+rVV10 without spin, then relaxed each glass's atoms and volume at 0 K. The melts were cooled under a load, which was chosen to bring six trial glasses near their measured densities. So fast a quench leaves more disorder than a real glass has, and the composition may really crystallise or unmix.", "cell": "Number 6 of 6. One cell's values scatter about the glass's.", "atoms_in_the_cell": {"As": 24, "Ge": 38, "Se": 41}, "structure": {"method": "A learned potential's quench, last relaxed in r²SCAN+rVV10 by our DFT code.", "cubic_cell_side_angstrom": 14.057, "positions_angstrom": {"As": [[12.3, 8.56, 8.95], [0.67, 5.8, 4.31], [0.71, 5.34, 6.72], [2.82, 6.93, 3.83], [5.08, 0.66, 10.36], [2.47, 1.48, 5.2], [6.78, 4.59, 9.91], [8.19, 4.77, 2.43], [7.82, 13.15, 8.01], [1.16, 11.36, 9.41], [13.61, 1.13, 13.54], [2.49, 11.64, 3.95], [13.35, 12.4, 10.7], [4.86, 10.19, 6.61], [8.22, 4.43, 14.04], [7.52, 0.12, 10.24], [10.83, 1.73, 1.25], [0.56, 1.18, 8.07], [3.92, 13.52, 8.54], [2.82, 10.66, 1.72], [10.23, 13.98, 13.73], [10.12, 5.61, 10.93], [0.87, 0.12, 11.65], [9.88, 3.19, 11.33]], "Ge": [[6.0, 10.25, 0.47], [8.67, 2.37, 2.33], [12.24, 5.95, 12.04], [6.28, 6.1, 8.0], [3.98, 8.45, 13.25], [6.57, 5.2, 5.61], [12.73, 13.67, 8.67], [12.63, 6.49, 7.68], [10.2, 10.16, 7.41], [3.53, 2.45, 1.23], [4.53, 0.72, 6.46], [8.35, 12.45, 3.13], [8.06, 13.42, 0.79], [13.72, 10.2, 7.83], [12.08, 2.61, 10.31], [3.11, 5.22, 7.42], [5.79, 5.29, 12.15], [2.31, 14.01, 3.24], [4.89, 11.62, 4.59], [1.61, 8.56, 2.22], [13.92, 8.08, 10.67], [0.92, 3.33, 13.7], [13.44, 3.14, 6.97], [3.68, 5.78, 1.78], [8.83, 6.48, 12.92], [1.1, 11.97, 0.51], [5.69, 11.85, 8.24], [13.64, 7.93, 4.8], [11.49, 12.33, 1.04], [2.33, 5.55, 13.69], [10.43, 3.46, 13.67], [5.31, 2.82, 9.17], [10.43, 3.4, 4.98], [7.41, 11.92, 11.33], [11.73, 4.25, 8.37], [0.39, 14.02, 1.63], [8.58, 9.85, 0.24], [7.01, 9.01, 6.27]], "Se": [[13.36, 9.02, 2.74], [12.66, 2.56, 4.83], [6.5, 10.73, 2.92], [0.98, 13.9, 6.15], [9.33, 10.74, 12.22], [12.44, 8.25, 12.53], [12.41, 4.8, 0.05], [1.41, 3.18, 2.06], [6.96, 7.51, 11.92], [10.47, 5.01, 3.19], [5.09, 3.91, 2.25], [4.08, 7.15, 8.31], [9.81, 7.83, 0.55], [1.51, 7.93, 13.95], [1.83, 9.39, 10.6], [0.17, 5.68, 10.69], [7.73, 8.0, 8.3], [4.08, 4.61, 5.38], [1.08, 9.15, 6.25], [6.24, 12.55, 13.45], [8.88, 1.64, 4.58], [12.59, 13.25, 2.92], [5.66, 10.65, 10.33], [10.82, 0.9, 9.03], [3.56, 6.4, 11.74], [6.7, 7.45, 4.54], [3.34, 2.75, 12.97], [8.58, 10.72, 5.66], [2.36, 12.61, 12.66], [9.7, 4.11, 7.13], [9.31, 11.68, 9.15], [11.56, 7.32, 5.68], [13.06, 11.01, 13.87], [12.29, 11.93, 6.89], [4.06, 0.2, 1.69], [5.18, 7.48, 1.16], [6.0, 13.68, 4.92], [10.0, 10.76, 2.16], [6.23, 2.28, 7.05], [2.97, 3.42, 8.98], [6.97, 1.45, 0.99]]}}, "density": {"method": "The volume that VASP's r²SCAN+rVV10 gave after the learned potential's quench.", "known_error": "It was about 4% under the measured density in 32 chalcogenide glasses and films.", "g_per_cm3": 4.66}, "thermal_conductivity": {"method": "Calculated by the harmonic theory of Allen and Feldman, in r²SCAN+rVV10 without spin, by our plane-wave PAW DFT code. That relaxed the cell's atoms again at its volume, to 0.003 eV/Å, and found its force constants by perturbation theory, at 300 eV and Γ. They were interpolated to 4×4×4 wavevectors, with the long-ranged forces of the Born charges. A mode's diffusivity sums its couplings to the others by the heat flux, and we gave that sum's delta function a Gaussian's standard deviation of 0.44 meV, which is four spacings of the lower half of the modes. The modes have Bose–Einstein statistics, and the structure is frozen at every temperature. Anharmonicity, the long free paths of sound waves, any electrons' heat and a film's interfaces are left out.", "known_error": "It usually reads low, and it failed its check on changes. For about 35 chalcogenide glasses and films at room temperature, it gave a median of about 0.75 of the measured value, and 0.6 to 1.15 for eight in ten. Most bulk selenides read about 0.7, as did Ge₂Sb₂Te₅, the best-measured film, while one laboratory's films and two Te-rich glasses mostly read high. It followed the changes among bulk Ge–Ga–Se glasses, but among like tellurides it did worse than assuming none. Other temperatures are unchecked, and many such glasses soften or crystallise below 600 K.", "at_300_k_w_per_m_k": 0.18, "along_x_y_and_z_at_300_k_w_per_m_k": [0.144, 0.21, 0.185], "by_temperature_w_per_m_k": {"100 K": 0.159, "150 K": 0.171, "200 K": 0.176, "250 K": 0.178, "300 K": 0.18, "400 K": 0.181, "500 K": 0.182, "600 K": 0.182}}, "dielectric_response": {"method": "Perturbation theory in r²SCAN+rVV10 by our DFT code, on one shifted k-point, with the ions' part from the harmonic modes at Γ. One soft mode can dominate that part in a cell.", "known_error": "These weren't checked against measurements, and defect levels in a quenched cell's gap can inflate them. In 99 chalcogenide cells the electronic constant was a median 6% above that of a method in VASP, and the static one 9%. In this cell, the program warned that the k-points may be too few for this response.", "electronic_dielectric_constant": 10.5, "static_dielectric_constant": 14.9, "mean_born_charges_e": {"As": -0.24, "Ge": 1.96, "Se": -1.68}}, "run_times": ["r²SCAN+rVV10 relaxation, perturbation theory with a field and Allen–Feldman sums in our DFT code (103 atoms): 1,100 s on 16 vCPUs (AMD EPYC)."]}